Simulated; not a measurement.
{"formula": "PO2F", "space_group": "P2_12_12_1", "property": "Seebeck coefficient against doping and temperature", "of": {"carriers": "holes"}, "method": {"name": "Boltzmann equation at a constant relaxation time, on r²SCAN's bands with spin–orbit coupling and without rVV10", "program": "The DFT code and BoltzTraP2 26.3.1", "known_error": "In our only tests with gaps over 1 eV in r²SCAN, on three oxides and TiCoSb, whose gaps reach 2.2 eV, it fell short of all 14 measured coefficients, typically by a third. Our checks add no k-points between the lines that a note describes, so a value can occasionally be off by several times what they show, above all where many bands cross near an edge, as in a supercell."}, "notes": ["Each mass is that of one parabolic band with as many holes and the same conductivity or Seebeck coefficient.", "The values without an axis are for grains of all orientations side by side.", "While one sign of carrier conducts, the coefficient depends on how the relaxation time changes with energy, and not on its length. The second set of values has scattering in proportion to the density of states, which in doped crystals missed measurements by more, nearly always falling short, and sometimes had the wrong sign.", "Doping only moves the Fermi level in the static crystal's bands, which is crude at 10²¹ per cm³. Phonon drag and polarons are left out, and whether the crystal can be so doped or so heated isn't calculated.", "The remaining notes are on the crystal's structure and ground state.", "The gap in r²SCAN+rVV10 is typically 20 to 30% too narrow, by our tests."], "caution": "Some of these results are doubtful; see the notes after them.", "structure": {"cell": {"a": 4.597, "b": 4.745, "c": 8.902}, "sites": [["P", "4a", 0.3104, 0.1588, 0.0941], ["O", "4a", 0.134, 0.2812, 0.9558], ["O", "4a", 0.2365, 0.2608, 0.2421], ["F", "4a", 0.2192, 0.158, 0.5698]], "relaxed_in": "r²SCAN+rVV10", "starting_structure": "a calculated one from the Open Quantum Materials Database"}, "values": {"net_doping_per_cm3": [1e+18, 1e+19, 1e+20, 1e+21], "seebeck_coefficient_microvolt_per_K": {"300 K": [774, 576, 378, 189], "600 K": [847, 649, 451, 254], "900 K": [882, 684, 485, 287]}, "seebeck_coefficient_with_scattering_by_density_of_states_microvolt_per_K": {"300 K": [718, 520, 322, 133], "600 K": [806, 607, 410, 216], "900 K": [857, 659, 461, 265]}, "seebeck_coefficient_by_axis_microvolt_per_K": {"a": {"300 K": [770, 572, 375, 185], "600 K": [840, 641, 443, 246], "900 K": [870, 671, 473, 274]}, "b": {"300 K": [778, 580, 382, 194], "600 K": [844, 645, 447, 249], "900 K": [868, 669, 471, 272]}, "c": {"300 K": [774, 576, 379, 188], "600 K": [857, 658, 460, 265], "900 K": [902, 704, 505, 308]}}, "conductivity_over_relaxation_time_1e18_per_ohm_m_s": {"300 K": [0.0053, 0.053, 0.53, 5.0], "600 K": [0.0037, 0.037, 0.37, 3.5], "900 K": [0.0028, 0.028, 0.28, 2.7]}, "conductivity_over_relaxation_time_by_axis_1e18_per_ohm_m_s": {"a": {"300 K": [0.005, 0.05, 0.5, 4.7], "600 K": [0.0034, 0.034, 0.33, 3.2], "900 K": [0.0024, 0.024, 0.24, 2.3]}, "b": {"300 K": [0.0051, 0.051, 0.51, 4.8], "600 K": [0.0036, 0.036, 0.36, 3.4], "900 K": [0.0027, 0.027, 0.26, 2.5]}, "c": {"300 K": [0.0058, 0.058, 0.58, 5.4], "600 K": [0.0041, 0.041, 0.41, 3.9], "900 K": [0.0034, 0.034, 0.34, 3.3]}}, "fermi_level_below_the_valence_band_top_eV": {"300 K": [-0.17, -0.11, -0.05, 0.02], "600 K": [-0.41, -0.29, -0.17, -0.04], "900 K": [-0.66, -0.48, -0.3, -0.12]}, "conductivity_mass_in_electron_masses": {"300 K": [5.3, 5.3, 5.3, 5.7], "600 K": [7.6, 7.6, 7.7, 8.0], "900 K": [10, 10, 10, 10]}, "seebeck_mass_in_electron_masses": {"300 K": [8.8, 8.8, 8.8, 8.7], "600 K": [7.7, 7.7, 7.7, 7.6], "900 K": [6.7, 6.7, 6.7, 6.6]}, "highest_power_factor_over_relaxation_time_1e10_W_per_m_K2_s": {"300 K": 18, "600 K": 23, "900 K": 22}, "doping_at_that_power_factor_per_cm3": {"300 K": 1e+21, "600 K": 1e+21, "900 K": 1e+21}, "seebeck_coefficient_at_that_power_factor_microvolt_per_K": {"300 K": 189, "600 K": 254, "900 K": 287}, "gap_of_these_bands_eV": 6.48}, "ground_state": {"method": "r²SCAN+rVV10", "program": "dft", "energy_above_hull_meV_per_atom": 15, "magnetic_order": "none"}, "notes_on_the_results": {"notes": ["The holes are so heavy that they may hop rather than move in bands, which the calculation assumes.", "The bands have a gap of 6.48 eV, against a gap of 6.48 eV without spin–orbit coupling.", "Within 0.3 eV of their top, the valence bands have maxima at the zone-boundary point k = (0.5, 0.5, 0) (one valley, shared by 2 bands), at Γ (one valley, 0.06 eV lower), at the zone-boundary point k = (0, 0, 0.5) (one valley, 0.11 eV lower), at the zone-boundary point k = (0.5, 0.5, 0.5) (one valley, shared by 2 bands, 0.13 eV lower) and further off at other points. Here k is in the reciprocal axes of the conventional cell. Valleys with a barrier of under 15 meV between them count as one. Where two bands cross, the interpolation can make the crossing look like a valley.", "The sums count the calculated bands' states within 1.2 eV of the band edges, with BoltzTraP2's limit on the Fermi function's argument (fd._FD_XMAX) set to 60. For the second set, our script finds the mean squared velocity at each energy in bins of 0.005 meV, on up to eight randomly shifted k-meshes.", "BoltzTraP2 interpolated the bands from 421 k-points that symmetry leaves distinct, and misses further points near the edges by about 1 meV. The crystal's lattice planes lie up to 8.9 Å apart, so each k-point near a band edge was put on a line of 12 across the zone, at right angles to those planes. As a check, the sums were repeated with lines of half as many, and with a Fourier series that is smoother from one line to the next, each time with other random shifts. That changes the given tables of Seebeck coefficients and conductivities by 2% or less, with a coefficient's size taken as at least 86 μV/K and at most 500.", "The highest power factor is sought among the dopings of 10¹⁷ to 10²¹ per cm³ that give the coefficient the carriers' own sign, and leave the Fermi level within 0.5 eV of the gap. At 300, 600 and 900 K it is still rising at one of those limits.", "The remaining notes are on the crystal's structure and ground state.", "The crystal's relaxation moved far from the starting structure."]}, "run_times": {"this_property": ["r²SCAN single point, 2 runs (16 atoms): 11 s (48 k-points) and 25 s (192 k-points) on 4 vCPUs (AMD EPYC).", "r²SCAN single point with band energies (16 atoms, 48 k-points, bands at 84 k-points): 13 s on 16 vCPUs (AMD EPYC).", "r²SCAN single point with band energies (16 atoms, 48 k-points, bands at 19 k-points): 15 s on 4 vCPUs (AMD EPYC).", "r²SCAN+SOC single point with band energies, 3 runs (16 atoms, 48 k-points): from 9 s (bands at 25 k-points) to 30 s (bands at 50 k-points) on 16 vCPUs, summing to 60 s.", "r²SCAN+SOC single point with band energies, 2 runs (16 atoms, 48 k-points): 2.6 min (bands at 140 k-points) and 3.0 min (bands at 141 k-points) on 16 vCPUs (Intel Xeon).", "BoltzTraP2, band interpolation and Boltzmann transport, 3 runs (16 atoms, 20 bands): from 47 s to 61 s (both of those: 421 irreducible k-points) on 4 vCPUs (Intel Xeon), summing to 2.7 min.", "BoltzTraP2, band interpolation and search for valleys (16 atoms, 20 bands, 146 irreducible k-points): 3 s on 4 vCPUs (AMD EPYC).", "Together these used 2.1 vCPU-hours."]}}